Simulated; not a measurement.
{"formula": "Mg2CdS3", "space_group": "Fdd2", "property": "point defect", "of": {"defect": "Cd on Mg's site", "site": ["Mg", "8a", 0, 0, 0.4994]}, "method": {"name": "HSE06 supercell at one k-point, with the atoms held where r²SCAN left them after a search in PBEsol, and corrected for its size", "program": "VASP 6.6.1, with our DFT code for the band gap and the permittivities, and pydefect 0.10.1 for the correction", "known_error": "This sort of defect wasn't checked systematically, but donors' levels deeper than 0.1 eV were 0.3 eV from measured ones on average, and anion vacancies' 0.5 eV; it binds localised holes less deeply than our study in r²SCAN, by up to 2 eV in the widest gaps."}, "notes": ["An electron that might trap itself beside it wasn't sought. This Cd has no valence electron left to give once the defect's charge is 0, so at +2 the further holes are on the host's atoms. Only the nearest neighbours are listed, so longer bonds may be left out.", "The remaining notes are on the crystal's structure and ground state.", "The gap in r²SCAN is typically 20 to 30% too narrow, by our tests."], "caution": "Some of these results are doubtful; see the notes after them.", "structure": {"cell": {"a": 8.102, "b": 24.308, "c": 11.464}, "sites": [["Mg", "8a", 0, 0, 0], ["Mg", "8a", 0, 0, 0.4994], ["Mg", "16b", 0.0008, 0.166, 0.4989], ["Cd", "16b", 0.0007, 0.3319, 0.4992], ["S", "16b", 0.0003, 0.2464, 0.3703], ["S", "16b", 0.0077, 0.0814, 0.8751], ["S", "16b", 0.0073, 0.4171, 0.8775]], "relaxed_in": "r²SCAN", "starting_structure": "a calculated one from the Alexandria database"}, "values": {"host_band_gap_eV": 3.57, "stable_charges": [2, 0], "transition_levels": [{"charges": "+2/0", "above_valence_band_eV": 0.04, "below_conduction_band_eV": 3.54}]}, "ground_state": {"method": "r²SCAN", "program": "our DFT code", "energy_above_hull_meV_per_atom": 21, "magnetic_order": "none"}, "notes_on_the_results": {"notes": ["Charges from +2 to −2 were calculated, in a supercell of 72 atoms whose images lie 11.5 Å apart. There, at one mean-value k-point, away from Γ, VASP relaxed 18 defect structures with PBEsol, and then, with r²SCAN, the best at each charge that the defect held. A relaxation stops, often at its first step in the second functional, once it is predicted to gain under 4 meV more in the first or 8 meV in the second, and that gain is counted. One that runs out of steps may have up to 50 meV left. The size correction (after Kumagai and Oba) uses a static permittivity of 7.0 to 7.1 by axis. Of three sites it is on the one that is lowest at a charge of 0, by 0.00 and 0.01 eV in PBEsol. Its other charges were started only there, and on another site its levels may differ.", "VASP then ran HSE06 on four of the defect's structures and on the perfect cell, with the atoms held. Those are the states that were stable in r²SCAN or might become so, and the hybrid hasn't tested any other charge. The valence-band top is the perfect cell's highest level, moved by r²SCAN's step from its k-point to the true top, and the gap of 3.6 eV is HSE06's by our DFT code.", "As the Fermi level rises through the gap, the defect's charge goes from +2 to 0. (+2/0) lies 0.04 eV above the valence-band top and 3.54 eV below the conduction-band bottom. It takes more than one electron at once (negative U), and there the charge +1 lies 0.32 eV higher. No negative state was found to be stable in the gap.", "Counting from the valence-band top, the study from r²SCAN's energies, in the same gap, has (+1/0) at 0.05 eV. That study's energy at a charge of +1 isn't plain r²SCAN's, whose self-interaction tends to spread a carrier. The trapped hole's energy is taken from its orbital, as calculated in the same structure without that carrier.", "At a charge of 0, it has 4 S at 2.56 Å, where Mg had 4 S at 2.46 Å. At a charge of +2, it has 4 S at 2.43 to 2.69 Å, where Mg had 4 S at 2.46 Å, and lies 0.6 Å off the site, and 2 S atoms have moved 0.9 to 1.1 Å off their sites, and two S have formed a bond of 2.13 Å.", "That near the valence-band top, and at so high a charge, (+2/0) may not lie in the gap at all, given the error of the correction for the cell's size.", "HSE06 often makes so wide a gap too narrow, by a few tenths of an eV or, in the widest, by over 2 eV, so levels may lie further from one edge or both than is given, and one just inside the true gap may be missed."]}, "run_times": {"this_property": ["Our DFT code, r²SCAN single point (24 atoms, 25 k-points): 18 s on 4 vCPUs (Intel Xeon 6975P-C).", "Our DFT code, HSE06 single point (24 atoms, 15 k-points): 1.9 min on 16 vCPUs (Intel Xeon).", "Our DFT code, r²SCAN single point with band energies (24 atoms, 32 k-points, bands at 4 k-points): 29 s on 4 vCPUs (Intel Xeon 6975P-C).", "Our DFT code, r²SCAN DFPT Γ-point phonons, permittivity and Born charges with their ground state (24 atoms, 25 k-points, further k-points of its own for the field's response): 98 s on 16 vCPUs (AMD EPYC).", "pydefect, finite-size charge corrections, 19 runs: 2 to 5 s each on 4 vCPUs (AMD EPYC), summing to 47 s.", "Its runs, timed or not, include those on the perfect crystal, and the semilocal search for the defect's structures."]}}